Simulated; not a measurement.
{"formula": "YRh2P", "space_group": "Cmcm", "property": "relaxed structure and formation energy", "method": {"name": "r²SCAN", "program": "dft", "known_error": "On compounds other than oxides and halides in our tests, it missed measured formation enthalpies by 0.06 eV per atom and volumes by 1.6% on average. Its competing phases and elements may have used one too. Put on one zero, their energies agreed within 0.13 meV per atom in nine of ten, but about one magnetic run in fifty ended in another state."}, "notes": ["A learned potential took the relaxation's first steps, and DFT finished it. No distortion of lower symmetry was looked for, except any that an order of spins or orbitals brings, so the crystal may be unstable against one.", "The hull is built from a list of measured and predicted phases of these elements, in the same method. Most of those were relaxed by a learned potential and then loosely by DFT, which in a few left the potential's cell as it was.", "In our tests the cohesive energies of 22 transition metals missed by 0.4 eV per atom on average, and a compound carries its elements' errors in proportion.", "The states at the Fermi level are averaged over about 0.1 eV.", "A label such as Rh1 counts that element's sites, in the structure's order.", "The formation energy is relative to hcp Y (ferromagnetic in r²SCAN, unlike the real metal; the moments lower that metal by about 40 meV per Y atom), fcc Rh and black P (measured enthalpies usually start from red P or else from white P, which lies higher).", "Our list of phases has no other structure of this formula, so none was compared."], "values": {"formation_energy_eV_per_atom": -1.176, "energy_above_hull_meV_per_atom": 0, "cohesive_energy_eV_per_atom": 5.77, "band_gap_eV": 0.0, "states_at_fermi_level_per_eV_per_atom": 0.4, "unenhanced_sommerfeld_coefficient_mJ_per_K2_per_mol_of_atoms": 0.94, "density_g_per_cm3": 7.96, "volume_Å3_per_atom": 16.99, "magnetic_order": "none", "dimensions_of_bonding": 3, "is_polar": false, "nearest_neighbours_Å": {"Rh–P": 2.24, "Y–Rh": 2.93}, "neighbours": {"Y": "10 Rh at 2.93 to 3.30 Å and 4 P at 3.06 Å", "Rh1": "1 P at 2.24 Å, 2 Rh at 2.58 Å and 6 Y (4 at 2.93 and 2 at 3.26 Å)", "Rh2": "4 P (2 at 2.38 and 2 at 2.39 Å), 4 Rh at 2.77 Å and 4 Y (2 at 3.28 and 2 at 3.30 Å) [RhP₄ tetrahedron]", "P": "5 Rh (1 at 2.24, 2 at 2.38 and 2 at 2.39 Å) and 4 Y at 3.06 Å"}, "shortest_distances_of_other_pairs_Å": {"Y–Y": 3.9}, "lowest_mixture_of_other_formulas": [{"formula": "Y3Rh7P4", "space_group": "C2/m", "share_of_atoms": 0.438, "formation_energy_eV_per_atom": -1.165, "structure_is_from": "Alexandria"}, {"formula": "Y3Rh7P2", "space_group": "Cmmm", "share_of_atoms": 0.375, "formation_energy_eV_per_atom": -1.035, "structure_is_by_analogy": true}, {"formula": "YRhP", "space_group": "I4_1md", "share_of_atoms": 0.188, "formation_energy_eV_per_atom": -1.399, "structure_is_by_analogy": true}], "energy_above_that_mixture_meV_per_atom": -16}, "structure": {"cell": {"a": 3.898, "b": 17.712, "c": 3.938}, "sites": [["Y", "4c", 0, 0.1007, 0.25], ["Rh", "4c", 0, 0.453, 0.25], ["Rh", "4c", 0, 0.7499, 0.25], ["P", "4c", 0, 0.3265, 0.25]], "relaxed_in": "r²SCAN", "before_relaxation": {"source": "a guess, made by putting other elements into another crystal's structure, and relaxing or resizing it with learned potentials", "space_group": "Cmcm", "cell": {"a": 3.881, "b": 17.809, "c": 3.948}, "sites": [["Y", "4c", 0, 0.1003, 0.25], ["Rh", "4c", 0, 0.4527, 0.25], ["Rh", "4c", 0, 0.7502, 0.25], ["P", "4c", 0, 0.3263, 0.25]]}}, "notes_on_the_results": {"notes": ["Through its 4 P, Y shares edges with 4 Y and 4 Rh, and corners with 4 Y (Y–P–Y 130°) and 12 Rh. Through its 1 P, Rh1 shares corners with 4 Y and 4 Rh (Rh–P–Rh 124 to 125°). Through its 4 P, Rh2 shares edges with 4 Y and 4 Rh, and corners with 8 Y and 8 Rh (Rh–P–Rh 110 to 125°).", "The relaxed crystal is itself among the listed phases, one built by analogy with a form of NdRh₂P.", "No lower state came from starting with parallel spins."]}, "run_times": {"relaxation_and_ground_state": ["The learned potential PET-MAD, first guess at the structure, which DFT may not use (8 atoms): 13 s on 4 vCPUs (AMD EPYC).", "r²SCAN single point, 5 runs (8 atoms): from 11 s (270 k-points, light settings) to 19 s (630 k-points) on 4 vCPUs (AMD EPYC), summing to 74 s.", "r²SCAN relaxation (8 atoms, 320 k-points, 5 steps): 10 s on 16 vCPUs (AMD EPYC).", "r²SCAN single point with band energies (8 atoms, 360 k-points, bands at 292 k-points): 9 s on 16 vCPUs (AMD EPYC).", "Together these used 11 vCPU-minutes."]}}